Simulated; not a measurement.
{"formula": "Zr2MnRh", "space_group": "Fm-3m", "property": "orbital make-up of the electronic states", "method": {"name": "r²SCAN, with Löwdin's projections of the states", "program": "our DFT code", "known_error": "In our tests on 61 crystals, our DFT code and VASP agreed within 0.05 eV on a centre and 1 point on a share nine times in ten, but another choice of orbitals often changes a share by 10 to 60% of itself, and typically moves a centre by 0.1 eV, or by 0.3 for an early metal's d and 0.7 for a metal's p."}, "notes": ["Our DFT code projects the states on free atoms' orbitals, made orthogonal by Löwdin's method, and our own script averages over energy, so counts and shares are approximate.", "A shell's centre is the mean energy of the middle 80% of its filled states, over all its element's atoms, and its marks are the means around their 10% and 90% points. Its count includes its share of the bonds, so a formally empty shell has one too.", "Energies are from the Fermi level, and states are counted down to −12 eV, or −17 for Zr 4d. A shell may have gaps between its marks, so its centre is a mean and needn't be a level. Weight in a distant band can pull a mark far out, and the centre too.", "Densities of states are of both spins, and are converged to about 5%, except beside narrow peaks and in dips. Those at the Fermi level are averaged over about 0.1 eV, so beside a steep edge they take in its tail.", "The rest of the states lies in shells that aren't named, such as most elements' outer s, or in no orbital, as between the atoms. Most metals' empty p shells aren't projected on, so their neighbours' counts and shares take in part of that weight.", "The remaining notes are on the crystal's structure and ground state.", "r²SCAN can give a metal moments that are too large, or that the real one lacks, and can choose the wrong order."], "values": {"filled_shells": {"Zr 4d": {"electrons_per_atom": 3.1, "centre_eV": -2.35, "lower_mark_eV": -4.2, "upper_mark_eV": -0.4}, "Mn 3d": {"electrons_per_atom": 5.7, "centre_eV": -2.58, "lower_mark_eV": -3.9, "upper_mark_eV": -0.5}, "Rh 4d": {"electrons_per_atom": 8.3, "centre_eV": -3.2, "lower_mark_eV": -4.2, "upper_mark_eV": -1.7}}, "states_at_the_fermi_level_per_eV_per_atom": 1.07, "mean_states_per_eV_per_atom_in_ranges_from_the_fermi_level": {"−1.5 to 0 eV": 0.78, "−0.3 to 0 eV": 0.93, "0 to 0.3 eV": 0.95, "0 to 1.5 eV": 1.11}, "shares_at_the_fermi_level_percent": {"Zr 4d": 42, "Mn 3d": 34, "Rh 4d": 10, "the rest": 13}, "states_at_the_fermi_level_per_eV_per_atom_of_its_element": {"Zr 4d": 0.9, "Mn 3d": 1.47, "Rh 4d": 0.43}}, "structure": {"cell": {"a": 6.598}, "sites": [["Zr", "8c", 0.25, 0.25, 0.25], ["Mn", "4a", 0, 0, 0], ["Rh", "4b", 0.5, 0.5, 0.5]], "relaxed_in": "r²SCAN", "starting_structure": "a calculated one from the Alexandria database"}, "ground_state": {"method": "r²SCAN", "program": "our DFT code", "energy_above_hull_meV_per_atom": 132, "magnetic_order": "ferromagnetic"}, "notes_on_the_results": {"notes": ["Within 1.5 eV of the Fermi level the density of states, per eV and atom and averaged over about 0.1 eV, is highest (1.28) at +0.80 eV. Within 1.5 eV of the Fermi level it is lowest (0.56) at −1.30 eV."]}, "run_times": {"this_property": ["Our DFT code, r²SCAN single point with density of states, 2 runs (4 atoms, 17×17×17 k-mesh for the density of states, spin-polarised): 43 s (9×9×9 k-mesh) and 74 s (14×14×14 k-mesh) on 4 vCPUs (Intel Xeon)."]}}